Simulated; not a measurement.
{"formula": "KCo2F6", "space_group": "C2/m", "property": "magnetic ground state among collinear orders", "method": {"name": "r²SCAN+U (U = 2.3 eV on Co)", "program": "dft", "known_error": "On oxides and halides with a U in our tests, it told rightly whether a magnet has a net moment or is an antiferromagnet in 158 of 184, missed measured ordered moments by 0.3 μB on average, and gave an order to 10 of 11 that really have none. Its competing phases and elements may have used any of our builds. Put on one zero, their energies agreed within 0.13 meV per atom in nine of ten, but about one magnetic run in fifty ended in another state."}, "notes": ["The moments are spins alone, and a site's is that within a sphere whose radius is about 0.4 of its atom's shortest bond.", "A label such as F3 counts that element's sites, in the structure's order.", "In our tests on five chlorides and bromides, the gap in r²SCAN with a U was up to 1.5 eV too narrow. We have tested no fluoride, whose gap may be several eV too narrow.", "With a U, an order of the d orbitals can distort a crystal far more than it really does."], "caution": "Some of these results are doubtful; see the notes after them.", "values": {"magnetic_order": "antiferromagnetic", "kind_of_order_is_decided_in_this_method": true, "net_moment_μB_per_formula_unit": 0.0, "site_moments_μB": {"Co": [2.92, -2.92], "F3": [0.12, -0.12], "F1": [0.14, -0.14], "F2": [0.14, -0.14]}, "list_of_orders": [{"order": "the ground state's order (spins opposed in half of the Co–Co pairs at 3.05 Å, none at 3.08 Å and half at 5.64 Å)", "energy_meV_per_magnetic_atom": -0.6}, {"order": "spins opposed in none of the Co–Co pairs at 3.05 Å, none at 3.08 Å and all at 5.64 Å", "energy_meV_per_magnetic_atom": 0.0}, {"order": "parallel spins", "energy_meV_per_magnetic_atom": 0}, {"order": "spins opposed in half of the Co–Co pairs at 3.05 Å, none at 3.08 Å and none at 5.64 Å", "energy_meV_per_magnetic_atom": 0.0}, {"order": "spins opposed in all of the Co–Co pairs at 3.05 Å, none at 3.08 Å and all at 5.64 Å", "energy_meV_per_magnetic_atom": 0.9}]}, "structure": {"cell": {"a": 12.431, "b": 9.203, "c": 5.297, "beta": 115.08}, "sites": [["K", "2a", 0, 0, 0], ["K", "2d", 0, 0.5, 0.5], ["Co", "8j", 0.2499, 0.1672, 0.7494], ["F", "4i", 0.1575, 0, 0.7814], ["F", "4i", 0.3436, 0, 0.7258], ["F", "8j", 0.1522, 0.1931, 0.3435], ["F", "8j", 0.1542, 0.3097, 0.8411]], "relaxed_in": "r²SCAN+U (U = 2.3 eV on Co)", "starting_structure": "a calculated one from the Alexandria database"}, "ground_state": {"method": "r²SCAN+U", "program": "dft", "energy_above_hull_meV_per_atom": 49}, "notes_on_the_results": {"notes": ["By their coarse meshes of k-points, the list's energies can be several meV off.", "The crystal's structure is within 0.1 Å of space group P-31m.", "The crystal's relaxation began in space group P-31m with 9 atoms in the primitive cell, and didn't keep that symmetry.", "Spins are opposed in half of the Co–Co pairs at 3.06 Å and in none at 3.08 Å. The spins form (001) layers 2.4 Å apart, two up and two down.", "This is the lowest state found from 16 collinear starts. The list's distances and energies, per Co, are from rougher runs with fewer k-points, on the structure relaxed from parallel spins. With the two compared states relaxed and with the full k-points, this state lies 1.9 meV per Co below parallel spins. The list leaves out further states, from 0.0 up.", "The electrons with a U may settle in several states, and this is the lowest that a search found in this cell. The orbitals with a U have less symmetry than the starting structure, and the atoms were free to follow. A run that starts from free atoms' orbitals, with high parallel spins, ends instead in a metal. That lies 57 meV per atom above the lowest state that a search of the orbitals finds, with both on a starting guess that a learned potential had relaxed and DFT hadn't."]}}